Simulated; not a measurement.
{"series": "Fluorite oxides with 4 V on cation sites and 4 N on anion sites, in a cell of 32 formula units, stress-free", "what_changes": "the host", "about": "These values are gathered from the members' own records, and the series may have further members that aren't given here. A pair of members is compared in the methods that have both. The methods disagree on it if two put it in opposite orders, each by more than any stated margin, and it's otherwise too close to tell if one is within that margin. Signs are counted likewise. A percentage is null where the mean size is within the margin. Agreement between methods doesn't show that they're right.", "quantities": [{"quantity": "the monoclinic (P2₁/c) phase's energy over the polar phase's, in meV per formula unit"}, {"quantity": "the tetragonal (P4₂/nmc) phase's energy over the polar phase's, in meV per formula unit"}, {"quantity": "the polar phase's gap, in eV", "methods_and_checks": ["DFT, from structures that the learned potential PET-MAD proposed. Each semilocal functional has its own relaxations, and any other method is a single point on those of r²SCAN+rVV10. The gap counts a defect's level. The nearest checks against measurements follow. The HSE06 gap, against a film of Hf0.5Zr0.5O2: 6% too high on 1 value (mark 10%). This met our marks."], "members": [{"member": "Hf0.5Zr0.5O2", "r²SCAN+rVV10": 2.37, "r²SCAN": 2.41, "PBEsol": 2.07, "LDA": 1.97, "HSE06": 3.65}, {"member": "HfO2", "r²SCAN+rVV10": 2.39, "r²SCAN": 2.42, "PBEsol": 2.1, "LDA": 1.97, "HSE06": 3.66}, {"member": "ZrO2", "note": "Its own record lists a doubt. The cell that is listed as the polar phase is strongly distorted, and lies 26% of the way to the tetragonal phase. Of two searches for the stress-free polar phase, before any neutral vacancy was added, the less distorted cell was kept, which lay 26% of the way to another phase or variant. The other, at 28%, was 5 meV per formula unit lower in r²SCAN+rVV10.", "r²SCAN+rVV10": 2.46, "r²SCAN": 2.47, "PBEsol": 2.16, "LDA": 2.08, "HSE06": 3.7}], "agreement": {"margin": 0.03, "all methods": {"on_each_member's_sign": {"agree": 3, "disagree": 0}, "on_each_pair's_order": {"agree": 2, "disagree": 0, "too_close_to_tell": 1}}, "r²SCAN against r²SCAN+rVV10": {"on_each_member's_sign": {"agree": 3, "disagree": 0}, "on_each_pair's_order": {"agree": 2, "disagree": 0, "too_close_to_tell": 1}, "mean_difference": 0.0267, "mean_absolute_difference_as_percent_of_the_mean_size": 1.1, "mean_absolute_difference_in_changes_between_members_as_percent_of_their_mean_size": 33.3}, "PBEsol against r²SCAN+rVV10": {"on_each_member's_sign": {"agree": 3, "disagree": 0}, "on_each_pair's_order": {"agree": 2, "disagree": 0, "too_close_to_tell": 1}, "mean_difference": -0.297, "mean_absolute_difference_as_percent_of_the_mean_size": 12.3, "mean_absolute_difference_in_changes_between_members_as_percent_of_their_mean_size": 11.1}, "LDA against r²SCAN+rVV10": {"on_each_member's_sign": {"agree": 3, "disagree": 0}, "on_each_pair's_order": {"agree": 2, "disagree": 0, "too_close_to_tell": 1}, "mean_difference": -0.4, "mean_absolute_difference_as_percent_of_the_mean_size": 16.6, "mean_absolute_difference_in_changes_between_members_as_percent_of_their_mean_size": 44.4}, "HSE06 against r²SCAN+rVV10": {"on_each_member's_sign": {"agree": 3, "disagree": 0}, "on_each_pair's_order": {"agree": 2, "disagree": 0, "too_close_to_tell": 1}, "mean_difference": 1.26, "mean_absolute_difference_as_percent_of_the_mean_size": 52.5, "mean_absolute_difference_in_changes_between_members_as_percent_of_their_mean_size": 44.4}}}, {"quantity": "the barrier to uniform reversal by the tetragonal structure, in meV per formula unit"}, {"quantity": "the barrier on the lowest free path found, in meV per formula unit"}, {"quantity": "the polarisation that reverses by the tetragonal structure, in μC/cm²", "methods_and_checks": ["DFT, from structures that the learned potential PET-MAD proposed. Each semilocal functional has its own relaxations, and any other method is a single point on those of r²SCAN+rVV10. The nearest checks against measurements follow, for r²SCAN+rVV10. The polarisation by the tetragonal route, against spontaneous ones inferred from Y-doped HfO2 films: 12% off on 3 values (mark 20%). This met our marks. That polarisation, against √3 times the remanent one of (111) HfO2 films with Ce, Y or Zr: 2.1 times as large on 5 values (mark 20%); the changes are 46% off; 2 of 2 go the right way. This missed our marks. A remanent value counts only the part of a film that is polar and switches."], "members": [{"member": "Hf0.5Zr0.5O2", "r²SCAN+rVV10": 37.6, "r²SCAN": 34.3, "PBEsol": 38.6, "LDA": 44.5}, {"member": "HfO2", "r²SCAN+rVV10": 39.2, "r²SCAN": 35.9, "PBEsol": 40.0, "LDA": 44.9}, {"member": "ZrO2", "note": "Its own record lists a doubt. The cell that is listed as the polar phase is strongly distorted, and lies 26% of the way to the tetragonal phase. Of two searches for the stress-free polar phase, before any neutral vacancy was added, the less distorted cell was kept, which lay 26% of the way to another phase or variant. The other, at 28%, was 5 meV per formula unit lower in r²SCAN+rVV10.", "r²SCAN": 34.2, "PBEsol": 38.6, "LDA": 45.3}]}]}